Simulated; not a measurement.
{"formula": "K3Rh(C2O4)2Cl2·4H2O", "space_group": "C2/m", "property": "Seebeck coefficient against doping and temperature", "of": {"carriers": "holes"}, "method": {"name": "Boltzmann equation at a constant relaxation time, on r²SCAN's bands with spin–orbit coupling", "program": "The DFT code and BoltzTraP2 26.3.1", "known_error": "In our only tests with gaps over 1 eV in r²SCAN, on three oxides and TiCoSb, whose gaps reach 2.2 eV, it fell short of all 14 measured coefficients, typically by a third."}, "notes": ["BoltzTraP2 interpolated the bands from 39 k-points that symmetry leaves distinct, and misses further points near the edges by about 1 meV.", "Each mass is that of one parabolic band with as many holes and the same conductivity or Seebeck coefficient.", "The values without an axis are for grains of all orientations side by side. In so low a symmetry the axes are the conductivity's principal ones, which are found anew at each doping and temperature.", "While one sign of carrier conducts, the coefficient depends on how the relaxation time changes with energy, and not on its length. The second set of values has scattering in proportion to the density of states, which in doped crystals missed measurements by more, nearly always falling short, and sometimes had the wrong sign.", "Doping only moves the Fermi level in the static crystal's bands, which is crude at 10²¹ per cm³. Phonon drag and polarons are left out, and whether the crystal can be so doped or so heated isn't calculated.", "The remaining notes are on the crystal's structure and ground state.", "In our tests on compounds of Rh, Ir, Pd, Pt or Au with oxygen or a halogen, the gap in r²SCAN was typically 30 to 50% narrower than HSE06's, which may itself be too wide."], "caution": "Some of these results are doubtful; see the notes after them.", "values": {"net_doping_per_cm3": [1e+18, 1e+19, 1e+20, 1e+21], "seebeck_coefficient_microvolt_per_K": {"300 K": [718, 519, 320, 112], "600 K": [765, 567, 368, 169], "900 K": [807, 608, 410, 215]}, "seebeck_coefficient_with_scattering_by_density_of_states_microvolt_per_K": {"300 K": [697, 499, 300, 99], "600 K": [766, 568, 370, 177], "900 K": [822, 624, 427, 235]}, "seebeck_coefficient_by_axis_microvolt_per_K": {"best conducting": {"300 K": [712, 514, 314, 114], "600 K": [766, 568, 369, 170], "900 K": [809, 610, 412, 218]}, "second": {"300 K": [720, 522, 322, 105], "600 K": [753, 555, 356, 154], "900 K": [784, 585, 387, 188]}, "third": {"300 K": [772, 574, 375, 167], "600 K": [862, 664, 466, 274], "900 K": [906, 708, 509, 309]}}, "conductivity_over_relaxation_time_1e18_per_ohm_m_s": {"300 K": [0.0016, 0.016, 0.16, 1.2], "600 K": [0.00085, 0.0085, 0.084, 0.71], "900 K": [0.00063, 0.0063, 0.062, 0.56]}, "conductivity_over_relaxation_time_by_axis_1e18_per_ohm_m_s": {"best conducting": {"300 K": [0.0024, 0.024, 0.23, 1.8], "600 K": [0.0012, 0.012, 0.12, 1.0], "900 K": [0.00092, 0.0092, 0.091, 0.83]}, "second": {"300 K": [0.0023, 0.023, 0.23, 1.7], "600 K": [0.0012, 0.012, 0.12, 0.96], "900 K": [0.0008, 0.008, 0.079, 0.69]}, "third": {"300 K": [0.00015, 0.0015, 0.015, 0.15], "600 K": [0.00014, 0.0014, 0.014, 0.14], "900 K": [0.00017, 0.0017, 0.017, 0.17]}}, "fermi_level_below_the_valence_band_top_eV": {"300 K": [-0.18, -0.12, -0.06, 0.01], "600 K": [-0.4, -0.28, -0.16, -0.03], "900 K": [-0.63, -0.45, -0.27, -0.08]}, "conductivity_mass_in_electron_masses": {"300 K": [17, 17, 18, 23], "600 K": [33, 33, 34, 40], "900 K": [45, 45, 45, 50]}, "seebeck_mass_in_electron_masses": {"300 K": [5.7, 5.7, 5.5, 4.1], "600 K": [4.1, 4.1, 4.1, 3.7], "900 K": [3.8, 3.8, 3.8, 3.6]}, "highest_power_factor_over_relaxation_time_1e10_W_per_m_K2_s": {"300 K": 2.3, "600 K": 2.1, "900 K": 2.6}, "doping_at_that_power_factor_per_cm3": {"300 K": 4e+20, "600 K": 7e+20, "900 K": 1e+21}, "seebeck_coefficient_at_that_power_factor_microvolt_per_K": {"300 K": 202, "600 K": 199, "900 K": 215}, "gap_of_these_bands_eV": 2.42}, "structure": {"cell": {"a": 11.627, "b": 11.736, "c": 6.251, "beta": 116.91}, "sites": [["K", "2a", 0, 0, 0], ["K", "4h", 0, 0.2673, 0.5], ["Rh", "2b", 0, 0.5, 0], ["H", "8j", 0.131, 0.2454, 0.0864], ["H", "8j", 0.2127, 0.1586, 0.0316], ["C", "8j", 0.2307, 0.434, 0.392], ["O", "8j", 0.1281, 0.1934, 0.9629], ["O", "8j", 0.1234, 0.387, 0.2414], ["O", "8j", 0.1735, 0.1182, 0.4692], ["Cl", "4i", 0.364, 0, 0.1868]], "relaxed_in": "r²SCAN", "starting_structure": "a calculated one from the Materials Project"}, "ground_state": {"method": "r²SCAN", "program": "dft", "energy_above_hull_meV_per_atom": 53, "magnetic_order": "none"}, "notes_on_the_results": {"notes": ["The holes are so heavy that they may hop rather than move in bands, which the calculation assumes.", "The bands have a gap of 2.42 eV, against a gap of 2.46 eV without spin–orbit coupling.", "Within 0.3 eV of their top, the valence bands have maxima at the zone-boundary point k = (0, 0, 0.5) (one valley), at the zone-boundary point k = (0, 0, 0.5) (one valley, 0.14 eV lower) and at the zone-boundary point k = (0, 0, 0.5) (one valley, 0.24 eV lower). Here k is in the reciprocal axes of the conventional cell. Valleys with a barrier of under 15 meV between them count as one.", "The highest power factor is sought among the dopings of 10¹⁷ to 10²¹ per cm³ that give the coefficient the carriers' own sign, and leave the Fermi level within 0.5 eV of the gap. At 900 K it is still rising at one of those limits."]}, "run_times": {"this_property": ["r²SCAN+SOC single point with band energies, 2 runs (30 atoms, 24 k-points): 18 s (bands at 39 k-points) and 21 s (bands at 36 k-points) on 16 vCPUs (AMD EPYC).", "BoltzTraP2, band interpolation and Boltzmann transport (30 atoms, 9 bands, 39 irreducible k-points): 3 s on 4 vCPUs (Intel Xeon).", "BoltzTraP2, band interpolation and search for valleys (30 atoms, 9 bands, 39 irreducible k-points): 2 s on 4 vCPUs (Intel Xeon).", "Together these used 11 vCPU-minutes."]}}